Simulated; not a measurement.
{"formula": "Zr2FeCo", "space_group": "P4/mmm", "property": "magnetocrystalline anisotropy and orbital moments", "method": {"name": "r²SCAN with spin–orbit coupling, in the projected form, by second variation, summed by tetrahedra", "program": "dft", "known_error": "On 20 ferromagnetic metals in our tests, given their measured structures and orders, it had the measured easy direction for 16 and the anisotropy constant within a factor of two for 10, but another order can reverse its sign. r²SCAN has no unique form for spins that can tilt. On 60 random magnets with small cells, in the DFT code but with smearing, older PAW data and coarser k-meshes, the spin–orbit part in its multicollinear form, which we trust less, differed from the projected form's by a median of 21%, and had the other sign for 6. In the projected form, second variation came within 10% of self-consistent runs for 56 of the 58 of those that had both."}, "notes": ["The anisotropy is for 0 K, and includes the dipolar energy. We haven't tested the orbital moments against measurements.", "The remaining notes are on the crystal's structure and ground state.", "r²SCAN puts the magnetic metals Cr, Fe and Co too low in energy beside many of their compounds, so one that has been made can seem unstable, most of all where that element is among its competing phases.", "r²SCAN can give a metal moments that are too large, or that the real one lacks, and can choose the wrong order."], "caution": "Some of these results are doubtful; see the notes after them.", "structure": {"cell": {"a": 4.528, "c": 3.201}, "sites": [["Zr", "2e", 0, 0.5, 0.5], ["Fe", "1a", 0, 0, 0], ["Co", "1c", 0.5, 0.5, 0]], "relaxed_in": "r²SCAN", "starting_structure": "a calculated one from the Alexandria database"}, "values": {"anisotropy_constant_MJ_per_m3": 0.069, "anisotropy_energy_meV_per_magnetic_atom": 0.014, "easy_axis": "c", "direction_is_clear_of_the_k_point_error": false, "spin_magnetisation_T": 0.24, "orbital_moments_μB": {"spins along c": {"Zr": -0.016, "Fe": 0.029, "Co": 0.053}, "spins along a": {"Zr": -0.017, "Fe": 0.033, "Co": 0.052}}}, "ground_state": {"method": "r²SCAN", "program": "dft", "energy_above_hull_meV_per_atom": 52, "magnetic_order": "ferromagnetic"}, "notes_on_the_results": {"notes": ["Spin–orbit coupling is added to the collinear state by second variation. In r²SCAN the spin moments within atomic spheres are Zr −0.39, Fe 1.55, Co 1.43 μB. The magnetic atoms are taken to be those of Fe and Co.", "The easy axis comes out as c. Spins at right angles to it, along a, cost 0.0141 meV per magnetic atom more, so K = 0.069 MJ/m³, to within about 0.037 from the k-points and how they are summed. K is too near its error, so which direction is easier isn't settled.", "In meV per magnetic atom, the energy along a less that along c is made of +0.0168 from spin–orbit coupling in second variation with smearing, −0.0029 from removing the smearing and +0.0002 from the dipolar fields between the atoms (without a sample's shape). Half the change in each element's spin–orbit energy is Zr +0.0122, Fe +0.0005, Co +0.0037. That splits what two elements cause together equally between them, and would add up to the first part if second order were exact.", "Orbital moments are means over a site's atoms, projected on orthogonalised (Löwdin) atomic orbitals, in second variation, and positive where parallel to the atom's spin.", "The anisotropy field 2|K|/M would be 0.71 T and the hardness 1.22, but no field, magnetic hardness or energy product is given as a value, since K's sign isn't settled.", "The dipolar part is summed over the spin density of the run without spin–orbit coupling. It leaves out each atom's field on itself, taking an atom to be all the points that lie nearest to it.", "In its projected form, r²SCAN sees the spin density only along the direction that is being tested, so a tilt of the spins away from that direction has no exchange field.", "The finest k-mesh has 4,096 points. The directions' energies are summed on it by tetrahedra, which have no smearing but converge more slowly with the k-mesh. The density, the spin and orbital moments and the elements' shares have a Gaussian smearing of 0.1 eV. The PAW data and the cutoff, of 561 eV, are the defaults of the DFT code."]}, "run_times": {"this_property": ["r²SCAN single point (4 atoms, 512 k-points, spin-polarised): 11 s on 4 vCPUs (Intel Xeon).", "NumPy and SciPy, dipolar sum over the spin density: 1 s on 4 vCPUs (Intel Xeon).", "r²SCAN single point with force-theorem magnetic anisotropy, continued from the converged state (4 atoms, 512 k-points, 4,096-point k-mesh for the non-self-consistent bands, spin-polarised): 81 s on 4 vCPUs (Intel Xeon).", "Together these used 6.2 vCPU-minutes."]}}